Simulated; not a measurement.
{"material": "amorphous Y₀.₉La₀.₁O₁.₂₉N₀.₁₄ on SiGe", "family": "amorphous insulators on silicon, germanium and other cubic channels", "design": {"channel": "SiGe", "host": "Y", "guest": "La", "share": 0.1, "nitrogen": 0.1}, "what": "one periodic stack of amorphous Y₀.₉La₀.₁O₁.₂₉N₀.₁₄ and SiGe(001), with two interfaces", "formula": "La5Y43Ge44N8O76Si44", "method": "A stack is periodic, with two abrupt interfaces on SiGe(001), and has no native oxide, interlayer, hydrogen or fixed charge. The insulator has just enough extra anions to take the electrons of the faces' cut bonds. The channel is an unstrained, ordered cell of eight atoms, and not a random alloy. The insulator was melted and quenched between the faces by the learned potential PET-MAD, with every mass set to 25 u, under restraints that keep the channel whole, its back bonds free of anions, the anions apart and the film unpolarised. Then r²SCAN relaxed it for up to about eight steps at one k-point, with the channel's inner planes held, and lined up the two sides by the potentials at their atoms. The insulator's edges are medians over 6 cells of the glass alone, which PET-MAD quenched and r²SCAN relaxed. They are from PBE0 with 1/ε∞ of exact exchange, in one snapshot of PET-MAD's zero-point and 300 K vibrations. The channel's edges are HSE06's at r²SCAN's lattice, with the valence edge raised as spin–orbit coupling raises r²SCAN's. The code is our DFT code, but for the channel's lattice and spin–orbit shift and the glass's ε∞, which are VASP's.", "check_against_measurements": {"summary": "This method failed its check, against internal photoemission from one group on 12 channels and photoemission from seven groups on silicon. Between channels, a change in the insulator's conduction edge over the channel's valence edge was 0.68 eV off (root mean square), where 0.5 was allowed and predicting no change gives 0.70. A change of insulator was 0.69 eV off for electrons, against 0.64, and 0.87 for holes, against 0.92. Without silica, both were about twice as far off as predicting no change. Against internal photoemission, the conduction edges of insulators other than silica lay 0.5 eV too low on silicon, on average, and 0.5 eV too high on germanium. Barriers for holes were 0.7 eV too high on average, and Al₂O₃'s and HfO₂'s on silicon 0.9 to 2.3 eV too high. Nine of the alloy channels weren't compared, SiGe among them. The channel's gap, which the barrier for electrons subtracts, is unchecked, as are the density, the permittivity and the bonds.", "properties": {}}, "caveats": ["The potential feels no long-range field, and it sets where the ions near the interface end up, and so the interface's dipole. Melting eight pairs again in r²SCAN moved their mean barriers by up to 0.7 eV, and the standard errors leave that out.", "A stack has a gap if r²SCAN gives it over 0.3 eV at its one k-point. The others are averaged in, and the mean is unsound if they are the majority.", "By our own rule, a cell is partly crystallised if its cations' strongest Bragg peak is over half a perfect crystal's. Glassy ones have 0.15 to 0.4 of it, and some lie between.", "The hybrid's gaps of these glasses can miss those of real films by about 2 eV either way. Silica's is 9.9 eV against a measured 8.9 (Afanas'ev and Stesmans, 2000)."], "this_stack": {"electron_barrier_ev": 1.883, "hole_barrier_ev": 1.559, "r2scan_gap_at_one_k_point_ev": 1.1}, "mean_of_all_stacks": {"electron_barrier_ev": 1.751, "hole_barrier_ev": 1.691, "percent_with_a_gap": 80.0}, "partly_crystallised": false, "strongest_bragg_peak_of_the_cations": 0.492, "mean_atom_of_the_channel_faces": {"bonds_to_insulator_anions": 2.0, "bonds_to_insulator_cations": 0.0, "bonds_along_the_face": 0.0, "share_with_under_four_bonds": 0.0}, "largest_force_left_ev_angstrom": 0.07, "quench_ps": 13.8, "structure_from_learned_potential": {"lattice_angstrom": [[11.106, 0.0, 0.0], [0.0, 11.106, 0.0], [0.0, 0.0, 32.06]], "sites_fractional": [["Si", 0.0217, 0.0082, 0.4296], ["Ge", 0.2252, 0.2453, 0.4456], ["Si", 0.0173, 0.535, 0.4342], ["Ge", 0.2352, 0.7413, 0.4332], ["Si", 0.5457, 0.0171, 0.4407], ["Ge", 0.7544, 0.2295, 0.433], ["Si", 0.5291, 0.5308, 0.4382], ["Ge", 0.7427, 0.7487, 0.426], ["Si", 0.1226, 0.3827, 0.3949], ["Ge", 0.384, 0.1292, 0.4009], ["Si", 0.1277, 0.8749, 0.3873], ["Ge", 0.3859, 0.626, 0.3924], ["Si", 0.6234, 0.3764, 0.3957], ["Ge", 0.8857, 0.1191, 0.3868], ["Si", 0.6185, 0.8847, 0.3883], ["Ge", 0.8837, 0.6274, 0.3865], ["Si", 0.0077, 0.2559, 0.3476], ["Ge", 0.2572, 0.0081, 0.3493], ["Si", 0.0053, 0.7532, 0.3447], ["Ge", 0.2505, 0.5007, 0.349], ["Si", 0.5022, 0.2503, 0.351], ["Ge", 0.7489, 0.0014, 0.3451], ["Si", 0.5015, 0.7525, 0.3467], ["Ge", 0.7462, 0.4976, 0.348], ["Si", 0.1223, 0.125, 0.3031], ["Ge", 0.3778, 0.375, 0.3031], ["Si", 0.1223, 0.625, 0.3031], ["Ge", 0.3778, 0.875, 0.3031], ["Si", 0.6223, 0.125, 0.3031], ["Ge", 0.8778, 0.375, 0.3031], ["Si", 0.6223, 0.625, 0.3031], ["Ge", 0.8778, 0.875, 0.3031], ["Si", 0.0027, 0.0, 0.2598], ["Ge", 0.2472, 0.25, 0.2598], ["Si", 0.0027, 0.5, 0.2598], ["Ge", 0.2472, 0.75, 0.2598], ["Si", 0.5027, 0.0, 0.2598], ["Ge", 0.7472, 0.25, 0.2598], ["Si", 0.5027, 0.5, 0.2598], ["Ge", 0.7472, 0.75, 0.2598], ["Si", 0.1223, 0.375, 0.2165], ["Ge", 0.3778, 0.125, 0.2165], ["Si", 0.1223, 0.875, 0.2165], ["Ge", 0.3778, 0.625, 0.2165], ["Si", 0.6223, 0.375, 0.2165], ["Ge", 0.8778, 0.125, 0.2165], ["Si", 0.6223, 0.875, 0.2165], ["Ge", 0.8778, 0.625, 0.2165], ["Si", 0.0027, 0.25, 0.1732], ["Ge", 0.2472, 0.0, 0.1732], ["Si", 0.0027, 0.75, 0.1732], ["Ge", 0.2472, 0.5, 0.1732], ["Si", 0.5027, 0.25, 0.1732], ["Ge", 0.7472, 0.0, 0.1732], ["Si", 0.5027, 0.75, 0.1732], ["Ge", 0.7472, 0.5, 0.1732], ["Si", 0.1223, 0.125, 0.1299], ["Ge", 0.3778, 0.375, 0.1299], ["Si", 0.1223, 0.625, 0.1299], ["Ge", 0.3778, 0.875, 0.1299], ["Si", 0.6223, 0.125, 0.1299], ["Ge", 0.8778, 0.375, 0.1299], ["Si", 0.6223, 0.625, 0.1299], ["Ge", 0.8778, 0.875, 0.1299], ["Si", 0.0042, 0.0008, 0.0859], ["Ge", 0.243, 0.2534, 0.0867], ["Si", 0.9992, 0.5061, 0.0866], ["Ge", 0.2479, 0.7495, 0.0874], ["Si", 0.5048, 0.0005, 0.0874], ["Ge", 0.7498, 0.2482, 0.086], ["Si", 0.5055, 0.5006, 0.086], ["Ge", 0.7506, 0.7457, 0.0841], ["Si", 0.1214, 0.3862, 0.0445], ["Ge", 0.3809, 0.1315, 0.0457], ["Si", 0.1204, 0.8699, 0.0434], ["Ge", 0.3862, 0.6335, 0.0449], ["Si", 0.6297, 0.3804, 0.0421], ["Ge", 0.8875, 0.1294, 0.0422], ["Si", 0.6276, 0.8795, 0.0438], ["Ge", 0.8879, 0.6287, 0.0375], ["Si", 0.9863, 0.2805, 0.0008], ["Ge", 0.2653, 0.9842, 0.004], ["Si", 0.0393, 0.7292, 0.9944], ["Ge", 0.2486, 0.5184, 0.0017], ["Si", 0.528, 0.2337, 0.0026], ["Ge", 0.7474, 0.012, 0.9995], ["Si", 0.4854, 0.7812, 0.002], ["Ge", 0.7747, 0.4812, 0.9947], ["O", 0.272, 0.8068, 0.4822], ["O", 0.8991, 0.6085, 0.8417], ["O", 0.6722, 0.4094, 0.8026], ["Y", 0.9149, 0.3444, 0.626], ["O", 0.0318, 0.8541, 0.7991], ["Y", 0.4666, 0.6286, 0.8393], ["O", 0.6365, 0.4499, 0.7129], ["O", 0.418, 0.8233, 0.8439], ["Y", 0.8982, 0.0226, 0.6102], ["O", 0.1841, 0.8675, 0.8835], ["Y", 0.2748, 0.2275, 0.7724], ["O", 0.7108, 0.454, 0.5429], ["O", 0.8061, 0.8999, 0.6526], ["O", 0.8866, 0.86, 0.5671], ["O", 0.653, 0.6822, 0.824], ["O", 0.5174, 0.9456, 0.4839], ["O", 0.0613, 0.2352, 0.9606], ["Y", 0.2688, 0.254, 0.9594], ["N", 0.2798, 0.1623, 0.7073], ["Y", 0.7839, 0.0148, 0.7122], ["Y", 0.5927, 0.0925, 0.92], ["Y", 0.0755, 0.1448, 0.6962], ["Y", 0.6933, 0.2766, 0.6838], ["Y", 0.243, 0.9213, 0.6126], ["O", 0.7238, 0.2968, 0.6098], ["O", 0.3299, 0.3967, 0.7391], ["O", 0.7309, 0.9422, 0.7782], ["Y", 0.9479, 0.959, 0.9198], ["La", 0.9731, 0.0594, 0.7999], ["Y", 0.1724, 0.2094, 0.5934], ["O", 0.1103, 0.1196, 0.4462], ["Y", 0.2343, 0.8371, 0.8084], ["O", 0.2862, 0.3682, 0.5957], ["O", 0.4628, 0.5153, 0.4829], ["O", 0.3558, 0.8545, 0.5601], ["Y", 0.9255, 0.6948, 0.6091], ["O", 0.2191, 0.5437, 0.533], ["O", 0.6193, 0.9994, 0.5821], ["O", 0.072, 0.4864, 0.8934], ["O", 0.3381, 0.0964, 0.5903], ["O", 0.3706, 0.6323, 0.9015], ["Y", 0.743, 0.498, 0.8581], ["N", 0.7653, 0.9998, 0.9446], ["O", 0.9424, 0.637, 0.5408], ["O", 0.9078, 0.8451, 0.8727], ["O", 0.6194, 0.1216, 0.9958], ["O", 0.9713, 0.9638, 0.4745], ["Y", 0.4441, 0.7099, 0.5265], ["Y", 0.5215, 0.1602, 0.6079], ["O", 0.4238, 0.0177, 0.896], ["O", 0.0579, 0.523, 0.75], ["Y", 0.8268, 0.7773, 0.8173], ["O", 0.4494, 0.9102, 0.7624], ["O", 0.4415, 0.5701, 0.5755], ["Y", 0.5114, 0.4334, 0.7639], ["N", 0.2653, 0.5535, 0.6689], ["O", 0.1283, 0.7616, 0.5963], ["O", 0.1105, 0.6419, 0.4508], ["Y", 0.4751, 0.0112, 0.8233], ["O", 0.7556, 0.586, 0.6248], ["O", 0.6478, 0.117, 0.4555], ["Y", 0.6056, 0.7826, 0.761], ["Y", 0.2371, 0.5531, 0.774], ["O", 0.9431, 0.4875, 0.474], ["Y", 0.3673, 0.3959, 0.532], ["N", 0.6055, 0.0745, 0.6756], ["O", 0.8764, 0.1637, 0.6625], ["O", 0.5295, 0.7266, 0.9583], ["O", 0.8226, 0.7159, 0.7499], ["O", 0.835, 0.094, 0.5469], ["O", 0.0331, 0.5124, 0.608], ["Y", 0.0092, 0.7825, 0.7335], ["O", 0.8822, 0.3649, 0.9795], ["O", 0.511, 0.3284, 0.6478], ["Y", 0.7226, 0.9176, 0.5295], ["Y", 0.2615, 0.4706, 0.8832], ["Y", 0.323, 0.3512, 0.6711], ["La", 0.9181, 0.3819, 0.7693], ["Y", 0.0453, 0.6867, 0.878], ["O", 0.2256, 0.0456, 0.9549], ["O", 0.9628, 0.6751, 0.6769], ["O", 0.634, 0.7369, 0.5393], ["O", 0.8345, 0.2552, 0.48], ["O", 0.1456, 0.6341, 0.9828], ["O", 0.1072, 0.3079, 0.6553], ["Y", 0.6077, 0.4758, 0.6013], ["Y", 0.7679, 0.6112, 0.5103], ["O", 0.2029, 0.6497, 0.8342], ["O", 0.4829, 0.2516, 0.9543], ["O", 0.9984, 0.7849, 0.9507], ["O", 0.522, 0.2664, 0.5485], ["O", 0.3499, 0.4504, 0.8217], ["Y", 0.0047, 0.3016, 0.894], ["Y", 0.5094, 0.5316, 0.9408], ["O", 0.4469, 0.6272, 0.7679], ["O", 0.7136, 0.5103, 0.9456], ["O", 0.3851, 0.8954, 0.6604], ["O", 0.1307, 0.0228, 0.5442], ["Y", 0.0454, 0.468, 0.5349], ["N", 0.3199, 0.4457, 0.9585], ["Y", 0.758, 0.6062, 0.694], ["O", 0.6445, 0.6227, 0.4483], ["Y", 0.2206, 0.0671, 0.8821], ["O", 0.3778, 0.8753, 0.9851], ["O", 0.857, 0.3176, 0.8477], ["O", 0.9797, 0.9827, 0.7272], ["La", 0.3358, 0.0245, 0.5189], ["O", 0.7962, 0.792, 0.4755], ["O", 0.2098, 0.7454, 0.7466], ["Y", 0.2431, 0.5808, 0.6004], ["Y", 0.6818, 0.2167, 0.8062], ["Y", 0.6114, 0.8843, 0.6408], ["O", 0.7855, 0.1982, 0.7484], ["O", 0.2209, 0.2685, 0.8947], ["Y", 0.9987, 0.1438, 0.51], ["O", 0.557, 0.4933, 0.8795], ["N", 0.0643, 0.224, 0.7689], ["O", 0.0239, 0.1028, 0.8758], ["O", 0.2718, 0.0496, 0.8164], ["La", 0.0614, 0.8101, 0.5231], ["Y", 0.3612, 0.8246, 0.9107], ["Y", 0.4329, 0.0351, 0.7097], ["O", 0.4929, 0.1937, 0.7817], ["N", 0.5964, 0.743, 0.6937], ["La", 0.3798, 0.71, 0.6989], ["O", 0.002, 0.282, 0.5638], ["Y", 0.0695, 0.5101, 0.6816], ["Y", 0.7179, 0.2599, 0.538], ["N", 0.2301, 0.2632, 0.5021], ["O", 0.0937, 0.0493, 0.6316], ["O", 0.633, 0.0984, 0.8562], ["O", 0.8782, 0.4165, 0.6903]]}, "structure_after_r2scan": {"lattice_angstrom": [[11.106, 0.0, 0.0], [0.0, 11.106, 0.0], [0.0, 0.0, 32.06]], "sites_fractional": [["Si", 0.0189, 0.0013, 0.4261], ["Ge", 0.2227, 0.2347, 0.4436], ["Si", 0.0142, 0.5308, 0.4321], ["Ge", 0.2327, 0.7361, 0.4309], ["Si", 0.5433, 0.0157, 0.4384], ["Ge", 0.7547, 0.2266, 0.4309], ["Si", 0.5256, 0.5236, 0.4359], ["Ge", 0.7399, 0.7429, 0.425], ["Si", 0.1218, 0.3774, 0.3947], ["Ge", 0.3812, 0.1256, 0.3995], ["Si", 0.1282, 0.8698, 0.3852], ["Ge", 0.3837, 0.6223, 0.3911], ["Si", 0.624, 0.3719, 0.3946], ["Ge", 0.8833, 0.116, 0.3849], ["Si", 0.618, 0.8806, 0.3877], ["Ge", 0.8811, 0.6256, 0.3853], ["Si", 0.0062, 0.2539, 0.3468], ["Ge", 0.2561, 0.0059, 0.348], ["Si", 0.0029, 0.7509, 0.3436], ["Ge", 0.2478, 0.4974, 0.3482], ["Si", 0.5011, 0.248, 0.35], ["Ge", 0.7463, 0.9981, 0.3441], ["Si", 0.4993, 0.7506, 0.3461], ["Ge", 0.7442, 0.4958, 0.347], ["Si", 0.1223, 0.125, 0.3031], ["Ge", 0.3778, 0.375, 0.3031], ["Si", 0.1223, 0.625, 0.3031], ["Ge", 0.3778, 0.875, 0.3031], ["Si", 0.6223, 0.125, 0.3031], ["Ge", 0.8778, 0.375, 0.3031], ["Si", 0.6223, 0.625, 0.3031], ["Ge", 0.8778, 0.875, 0.3031], ["Si", 0.0027, 0.0, 0.2598], ["Ge", 0.2472, 0.25, 0.2598], ["Si", 0.0027, 0.5, 0.2598], ["Ge", 0.2472, 0.75, 0.2598], ["Si", 0.5027, 0.0, 0.2598], ["Ge", 0.7472, 0.25, 0.2598], ["Si", 0.5027, 0.5, 0.2598], ["Ge", 0.7472, 0.75, 0.2598], ["Si", 0.1223, 0.375, 0.2165], ["Ge", 0.3778, 0.125, 0.2165], ["Si", 0.1223, 0.875, 0.2165], ["Ge", 0.3778, 0.625, 0.2165], ["Si", 0.6223, 0.375, 0.2165], ["Ge", 0.8778, 0.125, 0.2165], ["Si", 0.6223, 0.875, 0.2165], ["Ge", 0.8778, 0.625, 0.2165], ["Si", 0.0027, 0.25, 0.1732], ["Ge", 0.2472, 0.0, 0.1732], ["Si", 0.0027, 0.75, 0.1732], ["Ge", 0.2472, 0.5, 0.1732], ["Si", 0.5027, 0.25, 0.1732], ["Ge", 0.7472, 0.0, 0.1732], ["Si", 0.5027, 0.75, 0.1732], ["Ge", 0.7472, 0.5, 0.1732], ["Si", 0.1223, 0.125, 0.1299], ["Ge", 0.3778, 0.375, 0.1299], ["Si", 0.1223, 0.625, 0.1299], ["Ge", 0.3778, 0.875, 0.1299], ["Si", 0.6223, 0.125, 0.1299], ["Ge", 0.8778, 0.375, 0.1299], ["Si", 0.6223, 0.625, 0.1299], ["Ge", 0.8778, 0.875, 0.1299], ["Si", 0.0019, 0.0006, 0.0859], ["Ge", 0.242, 0.2532, 0.0867], ["Si", 0.9978, 0.5053, 0.0869], ["Ge", 0.247, 0.7494, 0.0876], ["Si", 0.5028, 0.0004, 0.0869], ["Ge", 0.7476, 0.2463, 0.0859], ["Si", 0.5017, 0.5015, 0.0865], ["Ge", 0.7479, 0.748, 0.0843], ["Si", 0.1161, 0.3814, 0.0442], ["Ge", 0.3743, 0.1274, 0.0449], ["Si", 0.117, 0.8675, 0.0439], ["Ge", 0.3786, 0.6284, 0.0441], ["Si", 0.6186, 0.3741, 0.0435], ["Ge", 0.8808, 0.1231, 0.0411], ["Si", 0.6207, 0.8765, 0.0421], ["Ge", 0.8815, 0.6262, 0.0388], ["Si", 0.9758, 0.2775, 0.0008], ["Ge", 0.2584, 0.9801, 0.0037], ["Si", 0.0324, 0.726, 0.9962], ["Ge", 0.2395, 0.5132, 0.0005], ["Si", 0.5176, 0.2288, 0.0016], ["Ge", 0.7366, 0.0093, 0.9971], ["Si", 0.4753, 0.776, 0.0009], ["Ge", 0.7622, 0.4775, 0.9994], ["O", 0.2708, 0.7991, 0.4799], ["O", 0.8909, 0.5898, 0.8388], ["O", 0.6536, 0.3824, 0.7992], ["Y", 0.9094, 0.3271, 0.6238], ["O", 0.0167, 0.8363, 0.7978], ["Y", 0.4627, 0.6105, 0.8371], ["O", 0.6302, 0.4351, 0.7095], ["O", 0.4047, 0.8032, 0.8421], ["Y", 0.8903, 0.0067, 0.6073], ["O", 0.174, 0.8494, 0.8834], ["Y", 0.2644, 0.2075, 0.7686], ["O", 0.712, 0.4392, 0.5404], ["O", 0.7988, 0.8835, 0.6494], ["O", 0.8769, 0.8451, 0.5646], ["O", 0.6475, 0.6616, 0.8197], ["O", 0.5175, 0.9454, 0.4819], ["O", 0.0444, 0.2326, 0.9591], ["Y", 0.2525, 0.2491, 0.9586], ["N", 0.2732, 0.1452, 0.7035], ["Y", 0.78, 0.999, 0.7089], ["Y", 0.5747, 0.0844, 0.9183], ["Y", 0.0698, 0.1254, 0.6925], ["Y", 0.6865, 0.2605, 0.6805], ["Y", 0.2378, 0.9062, 0.6104], ["O", 0.7182, 0.2802, 0.6074], ["O", 0.3185, 0.3792, 0.7375], ["O", 0.7326, 0.9326, 0.7768], ["Y", 0.9287, 0.9428, 0.9181], ["La", 0.9643, 0.044, 0.7969], ["Y", 0.1658, 0.1932, 0.5905], ["O", 0.1053, 0.1128, 0.4429], ["Y", 0.2152, 0.8165, 0.8103], ["O", 0.2777, 0.353, 0.5931], ["O", 0.459, 0.5052, 0.4803], ["O", 0.3479, 0.8359, 0.5582], ["Y", 0.9157, 0.6816, 0.6071], ["O", 0.2074, 0.5271, 0.5302], ["O", 0.6104, 0.985, 0.5802], ["O", 0.0589, 0.4685, 0.8934], ["O", 0.3309, 0.0799, 0.5868], ["O", 0.3644, 0.6152, 0.8982], ["Y", 0.7344, 0.4774, 0.851], ["N", 0.7484, 0.9937, 0.9419], ["O", 0.9337, 0.6245, 0.539], ["O", 0.8934, 0.8183, 0.8736], ["O", 0.6186, 0.1271, 0.9932], ["O", 0.9678, 0.9521, 0.4702], ["Y", 0.436, 0.6934, 0.5243], ["Y", 0.5131, 0.145, 0.6059], ["O", 0.4091, 0.9994, 0.8948], ["O", 0.05, 0.5045, 0.7471], ["Y", 0.821, 0.7609, 0.8154], ["O", 0.4465, 0.8924, 0.7602], ["O", 0.4333, 0.551, 0.5717], ["Y", 0.5011, 0.4212, 0.7591], ["N", 0.2581, 0.5413, 0.6664], ["O", 0.12, 0.7472, 0.593], ["O", 0.1072, 0.6384, 0.4481], ["Y", 0.4574, 0.9909, 0.8218], ["O", 0.7466, 0.5709, 0.6219], ["O", 0.6435, 0.1179, 0.4518], ["Y", 0.6022, 0.7674, 0.7584], ["Y", 0.2268, 0.5363, 0.773], ["O", 0.938, 0.4839, 0.4715], ["Y", 0.3611, 0.3827, 0.5302], ["N", 0.5997, 0.0603, 0.6729], ["O", 0.8708, 0.1464, 0.6597], ["O", 0.5124, 0.7188, 0.9566], ["O", 0.8135, 0.701, 0.7472], ["O", 0.8271, 0.078, 0.5436], ["O", 0.0249, 0.4975, 0.6053], ["Y", 0.0008, 0.764, 0.7317], ["O", 0.8691, 0.3632, 0.9829], ["O", 0.5024, 0.3131, 0.6451], ["Y", 0.7122, 0.904, 0.5282], ["Y", 0.2496, 0.4584, 0.8811], ["Y", 0.3136, 0.3372, 0.6682], ["La", 0.9097, 0.3605, 0.7646], ["Y", 0.0289, 0.6651, 0.879], ["O", 0.2132, 0.0421, 0.9553], ["O", 0.9555, 0.66, 0.6746], ["O", 0.6244, 0.7227, 0.5364], ["O", 0.8334, 0.2463, 0.4784], ["O", 0.1379, 0.6322, 0.982], ["O", 0.1004, 0.2918, 0.6523], ["Y", 0.6007, 0.4565, 0.5981], ["Y", 0.7604, 0.5994, 0.5086], ["O", 0.1828, 0.6278, 0.8341], ["O", 0.4665, 0.2428, 0.9537], ["O", 0.9843, 0.7824, 0.9536], ["O", 0.5192, 0.2623, 0.5485], ["O", 0.3442, 0.4386, 0.8207], ["Y", 0.9943, 0.2837, 0.891], ["Y", 0.5008, 0.5216, 0.9399], ["O", 0.4392, 0.611, 0.7654], ["O", 0.6974, 0.5107, 0.9518], ["O", 0.38, 0.883, 0.6584], ["O", 0.1213, 0.0064, 0.5413], ["Y", 0.0327, 0.4546, 0.5337], ["N", 0.3074, 0.4398, 0.9568], ["Y", 0.7495, 0.5914, 0.6909], ["O", 0.6413, 0.6149, 0.4455], ["Y", 0.2082, 0.0508, 0.8823], ["O", 0.3691, 0.8713, 0.984], ["O", 0.8515, 0.2997, 0.8424], ["O", 0.9751, 0.9636, 0.7235], ["La", 0.3269, 0.0078, 0.5159], ["O", 0.7913, 0.7826, 0.4748], ["O", 0.1996, 0.7275, 0.7475], ["Y", 0.2353, 0.5668, 0.5978], ["Y", 0.6657, 0.1897, 0.8005], ["Y", 0.6015, 0.8707, 0.6394], ["O", 0.776, 0.1832, 0.7436], ["O", 0.2081, 0.2546, 0.8929], ["Y", 0.9911, 0.1279, 0.5077], ["O", 0.5589, 0.4824, 0.8792], ["N", 0.056, 0.2051, 0.7645], ["O", 0.0111, 0.0841, 0.8745], ["O", 0.2563, 0.0297, 0.8157], ["La", 0.0532, 0.7955, 0.5213], ["Y", 0.3532, 0.806, 0.9097], ["Y", 0.4309, 0.0243, 0.7096], ["O", 0.4793, 0.1614, 0.7754], ["N", 0.5887, 0.7292, 0.6916], ["La", 0.3706, 0.7017, 0.6983], ["O", 0.9953, 0.2654, 0.5611], ["Y", 0.0625, 0.4955, 0.6789], ["Y", 0.7128, 0.2457, 0.536], ["N", 0.2327, 0.2422, 0.4999], ["O", 0.0864, 0.0331, 0.628], ["O", 0.6102, 0.0881, 0.8539], ["O", 0.8715, 0.4012, 0.6868]]}, "definitions": "The barrier for holes is the channel's valence edge less the insulator's, and that for electrons is the insulator's conduction edge less the channel's. By our own rule, the glass's valence edge passes over one filled level for every 20 anions, which in oxides usually puts it 0.2 to 0.7 eV under the highest, and with nitrogen can put it further. Its conduction edge passes over up to as many empty levels that are spread over fewer than ten atoms.", "run_times": ["r²SCAN and HSE06 on the channel's crystal in our DFT code (8 atoms): 40 s on 16 vCPUs (AMD EPYC).", "melt, quench and vibrations of the glass with PET-MAD, 6 runs (97 atoms): 1,808 to 3,232 s each on 4 vCPUs (AMD EPYC).", "r²SCAN relaxation of the glass in our DFT code, 6 runs (97 atoms): 162 to 322 s each on 16 vCPUs (AMD EPYC, Intel Xeon).", "levels of the glass in our DFT code, once with HSE06 and twice with dielectric-dependent PBE0, 6 runs (97 atoms): 227 to 491 s each on 16 vCPUs (AMD EPYC, Intel Xeon).", "melt and quench of the insulator on the channel with PET-MAD, 10 runs (220 atoms): 570 to 2,339 s each on 16 vCPUs (AMD EPYC, Intel Xeon).", "r²SCAN relaxation of the stack in our DFT code, 10 runs (220 atoms): 205 to 531 s each on 16 vCPUs (AMD EPYC, Intel Xeon)."]}